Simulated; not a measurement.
{"formula": "KSrScSi2O7", "space_group": "P2_1/c", "property": "elastic stiffness", "method": {"name": "r²SCAN, from the stresses under strains of about 1% with the atoms relaxed, at 0 K", "program": "dft", "known_error": "In our tests of r²SCAN on semiconductors and insulators without moments, the bulk modulus was typically 6% from the measured one (167 crystals), and the shear modulus 4%, mostly too high (57)."}, "notes": ["The constants are the independent ones, in Voigt's notation, with x along a and y in the plane of a and b.", "The first three moduli are a polycrystal's, as Hill's means of Reuss's and Voigt's bounds, and they give the sound speeds and the Debye temperature. The hydrostatic bulk modulus is a single crystal's, in the limit of zero pressure. The minimum conductivity is Cahill's estimate of what vibrations alone would carry in the same solid fully disordered, at high temperature, and isn't the crystal's.", "An elastically stable crystal can still have unstable vibrations.", "The remaining notes are on the crystal's structure and ground state.", "The gap in r²SCAN is typically 20 to 30% too narrow, by our tests."], "structure": {"cell": {"a": 9.448, "b": 5.482, "c": 13.693, "beta": 117.5}, "sites": [["K", "4e", 0.0091, 0.2323, 0.1397], ["Sr", "4e", 0.4713, 0.2297, 0.3258], ["Sc", "4e", 0.266, 0.2356, 0.5238], ["Si", "4e", 0.1677, 0.7424, 0.1431], ["Si", "4e", 0.3309, 0.7216, 0.3834], ["O", "4e", 0.0207, 0.2328, 0.4403], ["O", "4e", 0.1754, 0.7004, 0.7649], ["O", "4e", 0.2629, 0.011, 0.6527], ["O", "4e", 0.2637, 0.5344, 0.622], ["O", "4e", 0.3078, 0.0598, 0.9102], ["O", "4e", 0.3275, 0.5904, 0.9724], ["O", "4e", 0.4843, 0.7482, 0.3602]], "relaxed_in": "r²SCAN", "starting_structure": "a measured one from the Crystallography Open Database"}, "values": {"bulk_modulus_GPa": 98.3, "shear_modulus_GPa": 53.5, "young_modulus_GPa": 136, "poisson_ratio": 0.27, "elastically_stable": true, "elastic_constants_GPa": {"C11": 207, "C12": 64.1, "C13": 53.0, "C22": 187, "C23": 41.8, "C33": 182, "C44": 37.2, "C55": 41.7, "C66": 62.0, "C15": -0.5, "C25": -17.7, "C35": -1.1, "C46": -5.3}, "density_g_per_cm3": 3.59, "hydrostatic_bulk_modulus_GPa": 97.2, "bulk_modulus_bounds_GPa": [97.2, 99.3], "shear_modulus_bounds_GPa": [50.9, 56.0], "universal_anisotropy_index": 0.52, "bulk_over_shear_modulus": 1.84, "young_moduli_along_x_y_z_GPa": [176, 156, 164], "linear_compressibilities_along_x_y_z_per_TPa": [2.69, 3.71, 3.88], "longitudinal_sound_speed_km_per_s": 6.87, "transverse_sound_speed_km_per_s": 3.86, "mean_sound_speed_km_per_s": 4.3, "debye_temperature_K": 542, "minimum_lattice_thermal_conductivity_W_per_m_K": 1.5}, "ground_state": {"method": "r²SCAN", "program": "dft", "energy_above_hull_meV_per_atom": 0, "magnetic_order": "none"}, "run_times": {"this_property": ["r²SCAN relaxation in a fixed cell for the elastic constants, 9 runs (48 atoms, 36 k-points): from 26 s (5 steps) to 90 s (7 steps) on 16 vCPUs, summing to 9.6 min."]}}